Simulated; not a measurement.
{"formula": "Al2GeTe", "space_group": "I-42d", "property": "band gap under pressure", "method": {"name": "r²SCAN+rVV10, from cells of slightly less and more volume with the shape and atoms relaxed, at 0 K", "program": "dft", "known_error": "In our tests of r²SCAN on nine mostly stiff crystals without moments, the gap's dE/d ln V was on average 1.0 eV from the measured one and its dE/dP 7 meV per GPa, though a soft crystal's error per GPa can be many times that."}, "notes": ["The slopes leave out spin–orbit coupling, which can change them.", "The remaining notes are on the crystal's structure and ground state.", "The gap in r²SCAN+rVV10 is typically 20 to 30% too narrow, by our tests.", "With spin–orbit coupling a gap in r²SCAN+rVV10 is usually too narrow, so it needn't be nearer the real one than the gap without."], "structure": {"cell": {"a": 5.963, "c": 11.924}, "sites": [["Al", "8d", 0.207, 0.25, 0.125], ["Ge", "4a", 0, 0, 0], ["Te", "4b", 0, 0, 0.5]], "relaxed_in": "r²SCAN+rVV10", "starting_structure": "a calculated one from the Alexandria database"}, "values": {"gap_slope_with_pressure_meV_per_GPa": -27.6, "gap_slope_with_log_volume_eV": 1.58, "least_direct_gap_slope_with_log_volume_eV": 1.58, "hydrostatic_bulk_modulus_GPa": 57.4}, "ground_state": {"method": "r²SCAN+rVV10", "program": "dft", "energy_above_hull_meV_per_atom": 0, "band_gap_eV": 1.3, "band_gap_with_spin_orbit_eV": 1.15, "magnetic_order": "none"}, "notes_on_the_results": {"notes": ["With 2% less and more volume (steps of 0.02 in ln V), and the shape and atoms relaxed, the pressure changes by +1.20 and −1.10 GPa, which is a bulk modulus of 57.4 GPa. Each 1% of volume changes a by 0.34% and c by 0.31%.", "The r²SCAN+rVV10 gap changes by −32 meV when squeezed and by +31 meV when stretched, so dE/d ln V is 1.58 eV and dE/dP is −27.6 meV per GPa.", "The gap stays direct, so the least direct gap has nearly the same slope."]}, "run_times": {"this_property": ["r²SCAN+rVV10 relaxation in a fixed cell, 5 runs (8 atoms, 200 k-points): from 5 s (1 step) to 9 s (3 steps) on 16 vCPUs (AMD EPYC), summing to 36 s.", "r²SCAN+rVV10 single point with band energies, 3 runs (8 atoms, 75 k-points, bands at 37 k-points): 7 to 13 s each on 4 vCPUs (AMD EPYC), summing to 27 s.", "Together these used 11 vCPU-minutes."]}}